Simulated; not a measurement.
{"formula": "MgZn6Ga2", "space_group": "Immm", "property": "optical response and colour of a metal", "method": {"name": "r²SCAN", "program": "dft", "known_error": "In our tests on 21 metals, its reflectance near 633 nm missed the measured one by 4 percentage points in the median, but by 19 to 28 in copper, TiN and AuAl₂, and in an earlier test by 38 in VN."}, "notes": ["The spectrum is that of independent particles, without local fields or spin–orbit coupling. The free electrons' damping isn't calculated, but taken as 0.1 eV. The transitions between bands are smeared by 0.1 eV, and their lifetimes, which would smooth peaks and dips, are left out.", "A reflectance is a flat surface's at normal incidence, and the colour is that of its mirror reflection in daylight. They and ε are means over polarisations. The film is free-standing and has that mean ε, and the sunlight is AM1.5G. The sphere is far smaller than the wavelength, and a value for a range is a mean over photon energy.", "The lowest plasmon is taken as the first energy at which ε₁ rises through zero with an ε₂ under 2, or under 5 if that zero is sharp. The strongest peak of energy loss can lie far higher. Over 8 eV ε₁ often grazes zero, so the plasmon can be many eV wide, and another zero could have counted. Its energy hasn't been tested against measurement."], "structure": {"cell": {"a": 3.063, "b": 7.475, "c": 12.743}, "sites": [["Mg", "2a", 0, 0, 0], ["Zn", "4h", 0, 0.1731, 0.5], ["Zn", "8l", 0, 0.3274, 0.3249], ["Ga", "4j", 0.5, 0, 0.3533]], "relaxed_in": "r²SCAN", "starting_structure": "a calculated one from the Alexandria database"}, "values": {"unscreened_plasma_energy_of_free_electrons_eV": 7.8, "least_unscreened_plasma_energy_over_polarisations_eV": 7.5, "polarisation_of_plasmon_and_onset": "none, as they are those of the mean ε", "lowest_plasmon_eV": 12.79, "interband_onset_eV": null, "reflectance_percent": {"450 nm": 83, "550 nm": 85, "633 nm": 86, "650 nm": 86}, "permittivity_at_633_nm": {"ε1": -41, "ε2": 25}, "interband_ε2": {"0.5 eV": 167, "0.75 eV": 122, "1 eV": 89, "1.25 eV": 67, "1.5 eV": 45, "2 eV": 22, "3 eV": 9.1, "5 eV": 1.6}, "plasmonic_quality_−ε1/ε2_at_633_nm": 1.6, "colour_CIELAB": {"L*": 94, "a*": 0, "b*": 1, "C*": 1}, "sunlight_absorbed_by_an_opaque_piece_percent": 15, "daylight_through_a_10_nm_film_percent": 12, "width_of_hyperbolic_range_eV": 0.0, "absorption_of_a_small_sphere_in_water_um2_per_um3": {"400 to 700 nm": 5.1, "700 to 1350 nm": 1.3}, "mean_interband_ε2_from_800_to_2500_nm": 94}, "ground_state": {"method": "r²SCAN", "program": "dft", "energy_above_hull_meV_per_atom": 101, "magnetic_order": "none"}, "notes_on_the_results": {"notes": ["The free electrons' plasma energy is 7.80 eV (7.6 along a, 8.3 along b and 7.5 along c). With the transitions between bands, the lowest plasmon lies at 12.79 eV, where the mean ε₁ rises through zero and ε₂, with the free electrons' part, is 0.49.", "The mean ε₂ of the transitions between bands is already over 1 at 0.3 eV, the lowest energy that is looked at, so no onset is given. A clear window, in which it stays under 1 just above the plasmon, is looked for only where the plasmon lies under 5 eV.", "At 633 nm, depending on the polarisation, it reflects 84% along a, 88% along b and 85% along c, a contrast of 4 points.", "The absorption of a small sphere of it in water has no strong, clear peak between 0.5 and 5 eV, but rises to 62 μm² per μm³ by 5 eV. The sphere's plasmon needs ε₁ near −3.5 and a small ε₂."]}, "run_times": {"this_property": ["r²SCAN single point with independent-particle optics (9 atoms, 480 k-points, 240-point k-mesh for the optics, 102 bands, k·p interpolation between the k-points): 2.0 min on 4 vCPUs (AMD EPYC)."]}}